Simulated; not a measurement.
{"what": "the Si 2p and O 1s XPS lines at a defect", "defect": "a dangling bond on Si, backed by three Si", "place": "0.7 Å into the Si from interface 4, the lower (001) face of Si under SiO₂", "stack": "Al-doped HfO₂/SiO₂ on Si(001)", "series": ["XPS lines: the dangling bonds of one stack, in a stack of Al-doped HfO₂/SiO₂ on Si(001)"], "model": "The clean cell has 290 atoms and is 10.9 × 10.9 Å in the plane. It repeats 16 Å of Si, 6 Å of amorphous SiO₂, 11 Å of amorphous HfO₂ and 5 Å of amorphous SiO₂, with no vacuum. The cell is a periodic stack of 16 Å of Si(001), at its own r²SCAN lattice in the plane, and 11 Å of amorphous HfO₂, of about 9.2 g/cm³, with 6 Å of amorphous SiO₂ between them on each side. Two Al atoms (1.7×10¹⁴ cm⁻²) lie at each interface of the SiO₂ with the HfO₂, as a dipole layer. The channel's two faces have 24 Si–O and 4 Si–H bonds, and 2 Si–Si between their own atoms. The film has just enough oxygen to close every shell. The learned potentials NEP89 and PET-MAD melted the film and cooled it over about 160 ps, with restraints that kept the faces' chosen bonds, the layers and a small dipole, and kept it from crystallising. It was chosen from several such quenches for a clean gap and a weak field in the channel, in r²SCAN. r²SCAN made and undid 24 defects in it, to let it settle, and relaxed its atoms and its period. A real interface has many local structures, and this is only one model.", "method": "XPS binding energies by ΔSCF in VASP 6.6.1, with plane waves to 420 eV and PAW potentials, in the screened hybrid HSE06, the meta-GGA r²SCAN and the GGA PBEsol, each self-consistent. A binding energy is the total energy with one core electron taken from one atom, less the ground state's, with the atoms held. The valence electrons relax about the hole. The hole is spherical and has no spin, and the other core electrons are frozen, so there are no multiplets, spin–orbit splittings, satellites or widths. The structures were relaxed beforehand in our DFT code's HSE06. The runs have the one k-point (¼, ¼, ¼). The electron leaves the cell, and the hole's periodic images are removed by this study's own solution of Komsa and Pasquarello's model, with the layers' calculated optical permittivities. That leaves a lone hole at its nearest interface, with the thick layer on each side going on for ever, and with any layer of under 8.5 Å between them as it is. No layer has free carriers. The defect has the lowest form that a search found near its site, from starts that were built by rule or proposed by learned potentials. It's named as it was built, and its bonds show what it became. Only a few of the added and near atoms have a hole. Most near ones were picked for a bond to an added atom or for the largest change of their potential in our DFT code, so they aren't typical. Each charge has the spin that a search for lower electronic states found in our DFT code, and keeps it with the hole. Of the charges that stayed at the defect, those given are up to three that HSE06 has lowest as the Fermi level crosses the gap of Si, with the one at its top, and the neutral one of a bare O vacancy. None under −4 was tried, and those over +4 only for some impurities and added protons. The defect's own images are removed by that model too, with static permittivities, and its cell is lined up with the clean stack at the far atoms. The PAW files are Al_GW, H, Hf_sv_GW, O and Si_GW. VASP's warning from BRMIX comes once, as a charged cell's run starts from neutral atoms' densities, and is harmless there. Where mixing didn't settle, a run went on by direct minimisation, and any error from FEXCP is that first try's.", "known_errors": "Against measurements, this study's HSE06 values (r²SCAN's at metals) were off on average by 0.32 eV (28.4%) in 55 shifts of atoms at interfaces or defects (with the right sign in 50 of the 51 of 0.3 eV or more), 0.33 eV (12.1%) in 16 shifts between layers (with the right sign in 16 of the 16 of 0.3 eV or more) and 0.42 eV (42% of a typical shift of 1 eV) in 38 lines counted from another element's or from a metal's Fermi level. Our marks are 25% with nine right signs in ten for each of the first two groups, and 0.5 eV for the third. By those, the first misses. Without GeO₂'s values, whose miss led us to change Ge's PAW file, the first group was 0.29 eV (26.6%) off, and the first misses. 49 more measured values have no calculated one. A measured peak's assignment to a bonding is itself often inferred, and some were measured on another shell, as Ga's and Ge's 3d. Of the shifts in the first two groups, Si's 36 were 0.20 eV (10.8%) off; O's 12 were 0.50 eV (32.1%) off. As a test of the frozen core, HSE06's shifts between gas molecules were set against all-electron ΔSCF in PySCF: Si 2p was, on average over 5 shifts, 0.26 eV (12%) too large; O 1s was, on average over 15 shifts, 0.02 eV (1%) off. In r²SCAN, a cell of twice the area moved six shifts in three clean stacks by up to 0.04 eV (4% of a shift of 1 eV), and a 4 × 4 mesh of k-points by up to 0.01. A shift between two layers includes this model's interface dipole. Its error can only be judged from the band offsets, which have the functional's own error too. Over this study's defects the size checks average 0.02, 0.03 and 0.07 eV at charges 0, ±1 and ±2 (about 9, 3 and 6% of the initial-state changes), though far-reaching forms have none. At ±3 and ±4, where few have one, the correction for the defect's images averages 0.4 eV (25%). No higher charge has one, so those are the least sure. ", "notes": ["An unpaired electron splits the lines of the atoms that it lies on, and the values are of the mean.", "A hole and its periodic images can pull an empty level under the filled ones, and the lowest state then has electrons in that level, which sudden photoemission need not put there. Where that happened or was likely, or the run didn't settle, the value is instead that of the state which direct minimisation reaches from the ground state's orbitals, with no empty bands, of which VASP warns. That is so in r²SCAN and PBEsol for O247 in the clean stack, O225 in the clean stack and O262 in the clean stack, and in r²SCAN for O115 in charge +1.", "No value is given where it wasn't run, as r²SCAN's hole had drawn electrons into an empty level. That is so in HSE06 for Si4 in charge +1 and Si4 in charge 0.", "No value is given where the hole pulls an empty level under the filled ones, and draws electrons into it, which sudden photoemission need not do. That is so in r²SCAN and PBEsol for Si4 in charge +1 and Si4 in charge 0, and in PBEsol for O115 in charge +1 and O115 in charge 0."], "conventions": "A shift is positive where the binding energy is higher, and counts from a layer's mean line in the clean stack: Si 2p from that of the Si and O 1s from that of the amorphous SiO₂ between interfaces 1 and 2. A mean line is that of the layer's regular inner atoms, with their mean initial state and the mean screening of up to three of them. A shift's initial-state part is that of the core's Kohn–Sham level in the ground state, and its final-state part is the rest, which comes from how the hole is screened. Each binding energy is calculated as a difference from the same line in a gas, and put on an absolute scale by the measured Si 2p at 107.3 eV in SiH₄ (as given in Ozaki, arXiv:1607.05544, 2016) and O 1s at 539.9 eV in H₂O (as given in Huang, J. Chem. Theory Comput., 20, 7990, 2024). A shift uses no measured value. The valence edge of Si is its bulk's, at the layer's middle in the clean stack, in each functional's own bands, and a crystal's includes spin–orbit coupling. Its distance from this cell's last filled level is our DFT code's, with r²SCAN's for PBEsol. A measurement from the Fermi level is higher by that level's height over the edge. An IAO charge is an atom's charge in our DFT code's intrinsic atomic orbitals, in HSE06, without the hole. Atoms keep their numbers in the clean stack. A depth counts from the plane that divides two layers, which an interface's own atoms can lie on either side of. Interface 1 is the upper (001) face of Si under SiO₂. Interface 2 is the first interface of SiO₂ with HfO₂. Interface 3 is the second interface of SiO₂ with HfO₂. Interface 4 is the lower (001) face of Si under SiO₂. Added atoms follow the last. A change is an atom's binding energy with the defect, less its own in the clean stack. Places in Å count from the defect's centre, with z across the layers. In the model of the images the defect is three Gaussian charges of either sign, at that centre and 4 Å above and below it, which add up to its own and are fitted to the far atoms' levels. A size check is what a cell of twice the area, relaxed again, would add to a line's initial-state part, going by the potential at that atom in our DFT code's HSE06. The values don't include it.", "mean_lines_of_the_clean_stack": [{"line": "Si 2p", "layer": "Si", "inner_atoms": 64, "of_which_a_hole_counts_in_the_mean": 1, "shift_eV": "the zero", "Si 2p binding energy from the valence edge of Si, eV": {"HSE06": 99.14, "r²SCAN": 99.28, "PBEsol": 99.59}, "standard_deviation_of_their_initial_state_shifts_in_PBEsol_eV": 0.08, "slope_of_the_layer's_initial_state_shifts_along_z_in_PBEsol_eV_per_nm": -0.09, "part of the line that is screening by the other layers, in the continuum model, eV": 0.02}, {"line": "Si 2p", "layer": "amorphous SiO₂ between interfaces 1 and 2", "inner_atoms": 9, "of_which_a_hole_counts_in_the_mean": 3, "shift_eV": {"HSE06": 3.48, "r²SCAN": 3.59, "PBEsol": 3.23}, "Si 2p binding energy from the valence edge of Si, eV": {"HSE06": 102.62, "r²SCAN": 102.87, "PBEsol": 102.82}, "standard_deviation_of_their_initial_state_shifts_in_PBEsol_eV": 0.15, "slope_of_the_layer's_initial_state_shifts_along_z_in_PBEsol_eV_per_nm": 0.28, "part of the line that is screening by the other layers, in the continuum model, eV": -0.55}, {"line": "O 1s", "layer": "amorphous SiO₂ between interfaces 1 and 2", "inner_atoms": 15, "of_which_a_hole_counts_in_the_mean": 3, "shift_eV": "the zero", "O 1s binding energy from the valence edge of Si, eV": {"HSE06": 531.89, "r²SCAN": 532.21, "PBEsol": 532.38}, "standard_deviation_of_their_initial_state_shifts_in_PBEsol_eV": 0.19, "slope_of_the_layer's_initial_state_shifts_along_z_in_PBEsol_eV_per_nm": 0.28, "part of the line that is screening by the other layers, in the continuum model, eV": -0.5}, {"line": "O 1s", "layer": "amorphous HfO₂", "inner_atoms": 29, "of_which_a_hole_counts_in_the_mean": 3, "shift_eV": {"HSE06": -0.98, "r²SCAN": -1.03, "PBEsol": -0.97}, "O 1s binding energy from the valence edge of Si, eV": {"HSE06": 530.91, "r²SCAN": 531.18, "PBEsol": 531.4}, "standard_deviation_of_their_initial_state_shifts_in_PBEsol_eV": 0.23, "slope_of_the_layer's_initial_state_shifts_along_z_in_PBEsol_eV_per_nm": 0.3, "part of the line that is screening by the other layers, in the continuum model, eV": 0.01}, {"line": "Si 2p", "layer": "amorphous SiO₂ between interfaces 3 and 4", "inner_atoms": 11, "of_which_a_hole_counts_in_the_mean": 3, "shift_eV": {"HSE06": 4.02, "r²SCAN": 4.1, "PBEsol": 3.7}, "Si 2p binding energy from the valence edge of Si, eV": {"HSE06": 103.16, "r²SCAN": 103.38, "PBEsol": 103.29}, "standard_deviation_of_their_initial_state_shifts_in_PBEsol_eV": 0.36, "slope_of_the_layer's_initial_state_shifts_along_z_in_PBEsol_eV_per_nm": -0.41, "part of the line that is screening by the other layers, in the continuum model, eV": -0.6}, {"line": "O 1s", "layer": "amorphous SiO₂ between interfaces 3 and 4", "inner_atoms": 17, "of_which_a_hole_counts_in_the_mean": 3, "shift_eV": {"HSE06": 0.17, "r²SCAN": 0.14, "PBEsol": 0.11}, "O 1s binding energy from the valence edge of Si, eV": {"HSE06": 532.05, "r²SCAN": 532.35, "PBEsol": 532.49}, "standard_deviation_of_their_initial_state_shifts_in_PBEsol_eV": 0.29, "slope_of_the_layer's_initial_state_shifts_along_z_in_PBEsol_eV_per_nm": -0.41, "part of the line that is screening by the other layers, in the continuum model, eV": -0.64}], "the_same_atoms_in_the_clean_stack": [{"atom": "Si4", "place": "0.6 Å into the Si from interface 4", "bonds_angstrom": {"H114": 1.477, "Si15": 2.331, "Si10": 2.332, "Si5": 2.38}, "iao_charge": 0.06, "Si 2p shift, eV": {"HSE06": -0.06, "r²SCAN": -0.04, "PBEsol": -0.09}, "parts_of_PBEsol's_shift_eV": {"initial_state": -0.32, "final_state": 0.23}}, {"atom": "O115", "place": "1.0 Å into the amorphous SiO₂ from interface 4", "bonds_angstrom": {"Si136": 1.617, "Si5": 1.65}, "bond_angles_degrees": [141], "iao_charge": -0.9, "O 1s shift, eV": {"HSE06": -0.61, "r²SCAN": -0.62, "PBEsol": -0.63}, "parts_of_PBEsol's_shift_eV": {"initial_state": 0.15, "final_state": -0.78}}], "with_the_defect": [{"charge": "+1", "net_spin_moment_mu_B": 0, "Fermi levels at which our DFT code's HSE06 has it lowest of the charges that stayed at the defect, in eV over the valence edge of Si where that layer comes nearest, in a gap of 1.13 eV": [0.0, 0.08], "place": "1.0 Å into the Si from interface 4", "atoms_with_a_hole": [{"atom": "Si4", "which": "0.0 Å from the defect's centre", "place": "1.0 Å into the Si from interface 4", "bonds_angstrom": {"Si15": 2.282, "Si10": 2.291, "Si5": 2.396}, "bond_angles_degrees": [113, 117, 120], "iao_charge": 0.23, "size_check_eV": -0.02}, {"atom": "O115", "which": "3.3 Å from the defect's centre", "place": "1.0 Å into the amorphous SiO₂ from interface 4", "bonds_angstrom": {"Si5": 1.625, "Si136": 1.63}, "bond_angles_degrees": [143], "iao_charge": -0.89, "O 1s shift, eV": {"HSE06": -0.37, "r²SCAN": -0.62}, "change_eV": {"HSE06": 0.24, "r²SCAN": 0.0}, "size_check_eV": 0.04}], "near_atoms_angstrom": {"Si4": [0.0, 0.0, 0.0], "Si15": [0.77, -2.0, 0.78], "Si10": [-1.98, 0.85, 0.79], "Si5": [1.62, 1.7, -0.47], "Si23": [2.11, -0.53, 2.13], "Si18": [-0.63, 2.2, 2.22], "O115": [1.86, 1.83, -2.08], "Si14": [3.44, 0.77, 0.65], "Si13": [0.74, 3.48, 0.81], "Si29": [0.73, 0.81, 3.51], "O288": [-0.48, 2.1, -3.13], "Si1": [-2.94, 2.45, -0.66], "O283": [-0.61, -3.05, -2.33], "O160": [-1.88, -1.0, -3.33], "Si20": [-0.67, -3.26, 2.13], "Si7": [2.4, -3.12, -0.51], "Si19": [-3.39, -0.56, 2.04]}, "PBEsol's initial-state changes of the near atoms' lines, with no hole, eV": {"Si4 2p": 1.36, "Si15 2p": 0.63, "Si10 2p": 0.53, "Si5 2p": 0.52, "Si23 2p": 0.58, "Si18 2p": 0.44, "O115 1s": 0.36, "Si14 2p": 0.36, "Si13 2p": 0.37, "Si29 2p": 0.31, "O288 1s": 0.2, "Si1 2p": 0.42, "O283 1s": 0.2, "O160 1s": 0.15, "Si20 2p": 0.32, "Si7 2p": 0.39, "Si19 2p": 0.3}}, {"charge": "0", "net_spin_moment_mu_B": 1, "hirshfeld_spins_in_dft's_HSE06": {"Si4": 0.55}, "Fermi levels at which our DFT code's HSE06 has it lowest of the charges that stayed at the defect, in eV over the valence edge of Si where that layer comes nearest, in a gap of 1.13 eV": [0.08, 0.97], "place": "0.7 Å into the Si from interface 4", "atoms_with_a_hole": [{"atom": "Si4", "which": "0.0 Å from the defect's centre", "place": "0.7 Å into the Si from interface 4", "bonds_angstrom": {"Si10": 2.315, "Si15": 2.318, "Si5": 2.371}, "bond_angles_degrees": [107, 110, 112], "iao_charge": -0.04, "size_check_eV": -0.01}, {"atom": "O115", "which": "3.3 Å from the defect's centre", "place": "1.0 Å into the amorphous SiO₂ from interface 4", "bonds_angstrom": {"Si136": 1.616, "Si5": 1.647}, "bond_angles_degrees": [140], "iao_charge": -0.9, "O 1s shift, eV": {"HSE06": -0.63, "r²SCAN": -0.65}, "change_eV": {"HSE06": -0.02, "r²SCAN": -0.03}, "size_check_eV": 0.0}], "near_atoms_angstrom": {"Si4": [0.0, 0.0, 0.0], "Si10": [-1.83, 0.9, 1.09], "Si15": [0.87, -1.84, 1.11], "Si5": [1.65, 1.7, -0.14], "O115": [1.99, 1.96, -1.73], "Si23": [2.24, -0.51, 2.49], "Si18": [-0.55, 2.24, 2.54], "O288": [-0.38, 2.2, -2.81], "O160": [-1.8, -0.92, -2.99], "O283": [-0.52, -2.98, -2.01], "Si14": [3.51, 0.82, 0.99], "Si13": [0.83, 3.52, 1.14], "Si1": [-2.85, 2.5, -0.3], "Si7": [2.45, -3.03, -0.14], "Si29": [0.84, 0.86, 3.82], "O111": [-2.95, 1.98, -1.87], "Si20": [-0.54, -3.17, 2.44]}, "PBEsol's initial-state changes of the near atoms' lines, with no hole, eV": {"Si4 2p": 0.32, "Si10 2p": 0.05, "Si15 2p": 0.09, "Si5 2p": 0.04, "O115 1s": -0.02, "Si23 2p": 0.05, "Si18 2p": 0.04, "O288 1s": 0.01, "O160 1s": 0.02, "O283 1s": 0.01, "Si14 2p": 0.0, "Si13 2p": 0.01, "Si1 2p": 0.0, "Si7 2p": 0.0, "Si29 2p": 0.0, "O111 1s": 0.0, "Si20 2p": 0.01}}, {"charge": "−1", "net_spin_moment_mu_B": 0, "Fermi levels at which our DFT code's HSE06 has it lowest of the charges that stayed at the defect, in eV over the valence edge of Si where that layer comes nearest, in a gap of 1.13 eV": [0.97, 1.13], "place": "0.4 Å into the Si from interface 4", "atoms_with_a_hole": [{"atom": "Si4", "which": "0.0 Å from the defect's centre", "place": "0.4 Å into the Si from interface 4", "bonds_angstrom": {"Si10": 2.345, "Si15": 2.346, "Si5": 2.374}, "bond_angles_degrees": [98, 101, 102], "iao_charge": -0.32, "Si 2p shift, eV": {"HSE06": -1.53, "r²SCAN": -1.49, "PBEsol": -1.32}, "parts_of_PBEsol's_shift_eV": {"initial_state": -1.26, "final_state": -0.06}, "change_eV": {"HSE06": -1.47, "r²SCAN": -1.45, "PBEsol": -1.24}, "parts_of_PBEsol's_change_eV": {"initial_state": -0.94, "final_state": -0.3}, "size_check_eV": -0.01}, {"atom": "O115", "which": "3.2 Å from the defect's centre", "place": "1.0 Å into the amorphous SiO₂ from interface 4", "bonds_angstrom": {"Si136": 1.604, "Si5": 1.672}, "bond_angles_degrees": [137], "iao_charge": -0.91, "O 1s shift, eV": {"HSE06": -1.14, "r²SCAN": -1.14, "PBEsol": -1.1}, "parts_of_PBEsol's_shift_eV": {"initial_state": -0.29, "final_state": -0.81}, "change_eV": {"HSE06": -0.53, "r²SCAN": -0.52, "PBEsol": -0.48}, "parts_of_PBEsol's_change_eV": {"initial_state": -0.44, "final_state": -0.04}, "size_check_eV": -0.05}], "near_atoms_angstrom": {"Si4": [0.0, 0.0, 0.0], "Si10": [-1.65, 0.96, 1.36], "Si15": [0.92, -1.64, 1.41], "Si5": [1.64, 1.71, 0.18], "O115": [2.05, 2.09, -1.39], "O160": [-1.76, -0.84, -2.7], "O283": [-0.48, -2.92, -1.73], "O288": [-0.32, 2.33, -2.53], "Si23": [2.32, -0.42, 2.81], "Si18": [-0.48, 2.34, 2.85], "Si1": [-2.74, 2.57, 0.05], "Si142": [-1.89, -2.41, -2.3], "Si7": [2.5, -2.9, 0.2], "Si136": [1.29, 2.36, -2.78], "O111": [-2.89, 2.08, -1.55], "Si14": [3.56, 0.93, 1.3], "Si13": [0.92, 3.6, 1.45]}, "PBEsol's initial-state changes of the near atoms' lines, with no hole, eV": {"Si4 2p": -0.94, "Si10 2p": -0.45, "Si15 2p": -0.46, "Si5 2p": -0.54, "O115 1s": -0.44, "O160 1s": -0.2, "O283 1s": -0.25, "O288 1s": -0.26, "Si23 2p": -0.4, "Si18 2p": -0.41, "Si1 2p": -0.37, "Si142 2p": -0.17, "Si7 2p": -0.38, "Si136 2p": -0.24, "O111 1s": -0.27, "Si14 2p": -0.37, "Si13 2p": -0.38}}], "agreement_of_the_functionals_on_the_changes": {"margin": 0.1, "all methods": {"on_each_atom's_sign": {"agree": 2, "disagree": 0, "too_close_to_tell": 2}, "on_each_pair's_order": {"agree": 5, "disagree": 0, "too_close_to_tell": 1}}, "r²SCAN against HSE06": {"on_each_atom's_sign": {"agree": 2, "disagree": 0, "too_close_to_tell": 2}, "on_each_pair's_order": {"agree": 5, "disagree": 0, "too_close_to_tell": 1}, "mean_difference": -0.055, "mean_absolute_difference_as_percent_of_the_mean_size": 12.4, "mean_absolute_difference_in_changes_between_atoms_as_percent_of_their_mean_size": 14.2}, "PBEsol against HSE06": {"on_each_atom's_sign": {"agree": 2, "disagree": 0}, "on_each_pair's_order": {"agree": 1, "disagree": 0}, "mean_difference": 0.14, "mean_absolute_difference_as_percent_of_the_mean_size": 14.0, "mean_absolute_difference_in_changes_between_atoms_as_percent_of_their_mean_size": 19.1}}, "median minutes for one hole on 32 CPUs, with each functional starting from the last one's orbitals": {"PBEsol": 7.1, "r²SCAN": 9.9, "HSE06": 52.8}, "run_times": ["single points of the ground state in VASP, in PBEsol, then r²SCAN, then HSE06, 4 runs (289 to 290 atoms): 4,266 to 7,488 s each on 32 vCPUs (AMD EPYC).", "single points with a core hole in VASP, in PBEsol, then r²SCAN, then HSE06, 22 runs (289 to 290 atoms): 2,693 to 10,588 s each on 32 vCPUs (AMD EPYC, Intel Xeon).", "single points with a core hole and no empty bands in VASP, from PBEsol's ground state, in PBEsol, then r²SCAN, 4 runs (289 to 290 atoms): 857 to 2,852 s each on 32 vCPUs (AMD EPYC, Intel Xeon).", "single points with a core hole in VASP, in PBEsol, then r²SCAN, 2 runs (289 atoms): 1,557 to 2,095 s each on 32 vCPUs (AMD EPYC, Intel Xeon)."]}